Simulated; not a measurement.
{"about": "The threshold displacement energy is the least kinetic energy that one atom of a crystal has to be given for a defect to be left behind. It decides which ions and electrons damage the crystal in plasma etching, ion implantation and electron microscopy, and it depends strongly on the direction of the kick.", "case": "O, bonded to 6 Mg, in MgO (rock salt structure), kicked in one direction (random direction 6, along [0.63 1 −0.58], 40° from pointing at a bonded neighbour)", "series": ["Displacing O, bonded to 6 Mg, in MgO (rock salt structure), as the kick's direction (indexed in cubic axes) changes", "Displacing an atom X, bonded to 6 A, in crystals AX of the rock salt structure, with the kick's direction fixed (random direction 6, along [0.63 1 −0.58], 40° from pointing at a bonded neighbour), as the crystal changes"], "method": "Born–Oppenheimer molecular dynamics in r²SCAN, in VASP (plane waves to 400 eV, the PAW files Mg_pv, O_GW_new, the Γ point alone, no spin, and Gaussian smearing of 0.1 eV), in a cell of 184 atoms at the lattice constants of r²SCAN. One atom of the relaxed crystal is given the kick, and our own velocity Verlet integrator moves the atoms on VASP's forces. Friction on the half of the atoms that lie farthest from the kick stands in for the rest of the crystal. A trajectory ends once every atom is back on a site of its own element, though not necessarily its first one, or once the damage has stopped changing. What is left is then relaxed, and counts as damage if an atom is still out of place and the cell lies over 0.5 eV above the perfect one. The kick is raised in strides of 20%, or more while no atom gets far, and the first stride that leaves damage is halved. Where an atom first went over 1.8 bonds and came back, at under two thirds of the threshold, the kicks 9.5% on either side are tried too. With the plain file Mg, which other directions use, two Mg atoms came within 1.32 Å, where that file's repulsion is about 15% too weak, or more.", "limits": "The nuclei are classical and start at rest, with no thermal or zero-point motion, which would blur the threshold. The electrons stay in their lowest state without spin, so excited states and doping play no part. The cell as a whole is neutral, though a vacancy and an interstitial in it can take opposite charges. Damage counts as lasting if it's still there at the end, however small the barrier to its healing, so much of it may not survive at room temperature. A stronger kick doesn't always leave more damage, and a narrow window of damage can be missed between the kicks that were tried, or below them.", "tests_of_the_method": "The cell's size, the friction and the rules for ending a trajectory were tested without DFT, on 180 thresholds in eight classical models of Si, diamond, SiC, GaN, CdTe, quartz and MgO, against longer runs in cells of about 4,000 atoms with no friction, and with the damage relaxed in both. Of the thresholds for any damage, 60% were the same and 86% within 20%, but 8% differed by over a factor of 1.5, and those for a vacancy and an interstitial did about as well. In the same models a search in steps of 9.5% found a lower window of damage in a tenth of the cases, a median 30% lower. The PAW files' errors at short range are from two free atoms' energy in r²SCAN, in VASP at 400 eV, less that with all electrons, in PySCF. Of 24 relaxed vacancy–interstitial pairs that were drawn at random (in Al2O3, AlN, GaAs, Ge, MgO, Si3N4, SiC, SiGe, SiO2), and run for 0.5 ps at about 250 K, 24 lasted. ", "lab_check": "In oxides this method missed its check against measurements. It sets r²SCAN's least threshold for a vacancy and an interstitial, over 10 to 16 directions, against one study's least threshold for each atom, as measured by irradiation with electrons: Al in Al2O3, 16.4 against 18 eV (−9%, Radiation Effects 74, 181 (1983)); O in Al2O3, 21.6 against 76 eV (−72%, Radiation Effects 74, 181 (1983)); O in MgO, 19.7 against 49 eV (−60%, J. Chem. Phys. 90, 807 (1989)). Other measurements for O in Al2O3 run from 40 to 90 eV. The median error is 60%, against a pass mark of 25%. Of the 3 pairs whose measured values differ by a factor of 1.5 or more, 3 are in the right order, against a mark of 80%, and the error in their log ratios is 81% of those ratios' size, against a mark of 50%. That is 3 of the 6 atoms that were planned, and the rest were left out for their cost and their little use in chips. Our damage may be among any element and has to last only a picosecond or less, whereas a measurement is put down to one element, and sees only defects that last far longer. The cause of the miss isn't known. These lowest pairs were each run for 0.5 ps at about 280 K and at 890 K. That of O in Al2O3 healed in one of its two runs, but the next lowest, at 23.7 eV, lasted, as did the other two.", "crystal_in_r²SCAN": {"name": "MgO (rock salt structure)", "axes_in_which_directions_are_indexed_Å": {"a": [4.195, 0.0, 0.0], "b": [0.0, 4.195, 0.0], "c": [0.0, 0.0, 4.195]}, "volume_per_atom_Å³": 9.23, "masses_Da": {"Mg": 24.3, "O": 16.0}, "shortest_distance_between_the_supercell's_images_Å": 12.9, "the_struck_atom's_bonds_Å": {"Mg": [2.09, 2.1, 2.1, 2.1, 2.1, 2.11]}, "the_struck_atom's_Bader_charge": -1.72, "mean_Bader_charges": {"Mg": 1.73, "O": -1.73}}, "direction": {"name": "random direction 6, along [0.63 1 −0.58], 40° from pointing at a bonded neighbour", "unit_vector": [0.478, 0.761, -0.438], "atoms_near_its_line": [{"element": "Mg", "ahead_Å": 0.92, "aside_Å": 1.89}, {"element": "Mg", "ahead_Å": 1.0, "aside_Å": 1.84}, {"element": "Mg", "ahead_Å": 1.59, "aside_Å": 1.37}, {"element": "O", "ahead_Å": 2.52, "aside_Å": 1.57}, {"element": "O", "ahead_Å": 2.6, "aside_Å": 1.43}, {"element": "Mg", "ahead_Å": 3.52, "aside_Å": 0.9}]}, "threshold_displacement_energy_in_r²SCAN": {"for_any_lasting_damage": {"eV": 77.5, "between_eV": [74.0, 81.0]}, "for_a_vacancy_and_an_interstitial": {"eV": 77.5, "between_eV": [74.0, 81.0]}, "about": "Each is the middle of the two kicks that it lies between. The second needs an empty site: one that is left over when as many sites as possible are each given an atom of their own, within 0.8 of their shortest bond, or 0.65 for an atom of another element that has a nearer site. The second is usually sought up to three times the first, or 153 eV. The first also counts switched bonds and swapped atoms, if they cost over 0.5 eV. Either counts damage among any of the crystal's elements, and not only the struck one."}, "kicks_tried_in_r²SCAN": [{"kick_eV": 11.9, "outcome": "no damage: the crystal healed", "farthest_move_of_the_struck_atom_Å": 1.54, "most_kinetic_energy_of_another_atom_eV": 1.1, "fs": 87, "steps": 43, "drift_in_energy_as_percent_of_the_kick": 1.3}, {"kick_eV": 14.3, "outcome": "no damage: the crystal healed", "farthest_move_of_the_struck_atom_Å": 1.73, "most_kinetic_energy_of_another_atom_eV": 1.3, "fs": 89, "steps": 47, "drift_in_energy_as_percent_of_the_kick": 0.8}, {"kick_eV": 17.2, "outcome": "no damage: the crystal healed", "farthest_move_of_the_struck_atom_Å": 1.92, "most_kinetic_energy_of_another_atom_eV": 1.6, "fs": 88, "steps": 50, "drift_in_energy_as_percent_of_the_kick": 0.5}, {"kick_eV": 20.6, "outcome": "no damage: the crystal healed", "farthest_move_of_the_struck_atom_Å": 2.11, "most_kinetic_energy_of_another_atom_eV": 1.9, "fs": 83, "steps": 52, "drift_in_energy_as_percent_of_the_kick": 0.7}, {"kick_eV": 24.8, "outcome": "no damage: the crystal healed", "farthest_move_of_the_struck_atom_Å": 2.31, "most_kinetic_energy_of_another_atom_eV": 4.1, "fs": 75, "steps": 55, "drift_in_energy_as_percent_of_the_kick": 0.7}, {"kick_eV": 29.7, "outcome": "no damage: the crystal healed", "farthest_move_of_the_struck_atom_Å": 2.46, "most_kinetic_energy_of_another_atom_eV": 8.7, "fs": 101, "steps": 74, "drift_in_energy_as_percent_of_the_kick": 0.1}, {"kick_eV": 35.7, "outcome": "no damage: the crystal healed", "farthest_move_of_the_struck_atom_Å": 2.69, "most_kinetic_energy_of_another_atom_eV": 14.1, "fs": 197, "steps": 101, "drift_in_energy_as_percent_of_the_kick": 0.5}, {"kick_eV": 42.8, "outcome": "no damage: the crystal healed, after 2 O atoms had changed places", "farthest_move_of_the_struck_atom_Å": 3.71, "most_kinetic_energy_of_another_atom_eV": 19.1, "fs": 234, "steps": 119, "drift_in_energy_as_percent_of_the_kick": 0.2}, {"kick_eV": 51.4, "outcome": "no damage: the crystal healed, after 2 O atoms had changed places", "farthest_move_of_the_struck_atom_Å": 3.52, "most_kinetic_energy_of_another_atom_eV": 23.6, "fs": 171, "steps": 110, "drift_in_energy_as_percent_of_the_kick": 0.3}, {"kick_eV": 61.6, "outcome": "no damage: the crystal healed, after 2 O atoms had changed places", "farthest_move_of_the_struck_atom_Å": 4.0, "most_kinetic_energy_of_another_atom_eV": 27.6, "fs": 200, "steps": 121, "drift_in_energy_as_percent_of_the_kick": 0.4}, {"kick_eV": 74.0, "outcome": "no damage: the crystal healed, after 2 O atoms had changed places", "farthest_move_of_the_struck_atom_Å": 5.13, "most_kinetic_energy_of_another_atom_eV": 30.9, "fs": 301, "steps": 159, "drift_in_energy_as_percent_of_the_kick": 0.3}, {"kick_eV": 81.0, "outcome": "damage (empty sites: 1 O; atoms between sites or sharing one: 2 O)", "farthest_move_of_the_struck_atom_Å": 5.77, "most_kinetic_energy_of_another_atom_eV": 32.3, "stored_energy_eV": 10.1, "fs": 385, "steps": 191, "drift_in_energy_as_percent_of_the_kick": 0.2}, {"kick_eV": 88.7, "outcome": "damage (empty sites: 1 O; atoms between sites or sharing one: 2 O)", "farthest_move_of_the_struck_atom_Å": 7.28, "most_kinetic_energy_of_another_atom_eV": 33.2, "stored_energy_eV": 10.12, "fs": 381, "steps": 197, "drift_in_energy_as_percent_of_the_kick": 0.3}], "course_of_the_weakest_damaging_kick_in_r²SCAN": {"kick_eV": 81.0, "columns": ["fs", "the struck atom's distance from its site, Å", "its kinetic energy, eV", "the cell's potential energy, eV"], "rows": [[2.52, 0.78, 76.79, 4.22], [3.62, 1.11, 72.35, 8.58], [5.5, 1.65, 64.81, 15.33], [8.3, 2.42, 58.74, 19.73], [12.49, 3.2, 27.39, 20.87], [18.54, 3.94, 17.31, 35.19], [28.02, 4.64, 8.41, 37.13], [41.76, 5.57, 2.48, 48.65], [61.56, 5.76, 1.04, 51.4], [93.65, 5.42, 1.43, 45.46], [138.86, 4.36, 1.52, 35.52], [209.22, 4.24, 0.75, 28.92], [312.9, 4.68, 0.03, 24.57]], "highest_potential_energy": {"eV": 53.05, "as_percent_of_the_kick": 65, "fs": 66.7, "the_struck_atom's_distance_from_its_site_Å": 5.75}, "most_kinetic_energy_of_another_atom": {"element": "Mg", "eV": 32.27, "fs": 13.7}, "closest_approaches_Å": {"Mg–Mg": 1.32, "Mg–O": 1.05, "O–O": 1.25}, "error_of_the_PAW_files_for_two_free_atoms_that_close_as_percent_of_the_kick": {"Mg–Mg": 0.3, "Mg–O": 0.8, "O–O": 0.1}}, "what_it_leaves_in_r²SCAN": {"kick_eV": 81.0, "the_struck_atom_ends": "sharing a site of O with an atom of O, 4.8 Å from its start", "empty_sites": [{"element": "O", "from_the_struck_atom's_site_Å": 0.0}], "atoms_out_of_place": 2, "those_atoms": [{"atom": "the struck O (number 1)", "moved_Å": 4.84, "nearest_site": "O", "from_that_site_Å": 0.71, "from_the_nearest_empty_site_or_its_periodic_image_Å": 4.84, "shares_that_site_with_number": 159, "neighbours_Å": [["O", 1.41], ["Mg", 1.92], ["Mg", 1.92], ["Mg", 1.93]]}, {"atom": "another O (number 159)", "moved_Å": 0.71, "nearest_site": "O", "from_that_site_Å": 0.71, "from_the_nearest_empty_site_or_its_periodic_image_Å": 5.51, "shares_that_site_with_number": 1, "neighbours_Å": [["O", 1.41], ["Mg", 1.92], ["Mg", 1.93], ["Mg", 1.93]]}], "atoms_that_took_a_like_atom's_site": 0, "stored_energy_eV": 10.1, "stored_as_percent_of_the_kick": 12}, "energies_by_method": {"about": "Single points in VASP, without spin, on the r²SCAN structures from the kick of 81.0 eV, each less the perfect cell's energy in the same method. They show how far the methods agree on the energies behind the threshold, and aren't thresholds themselves.", "potential_energy_of_its_highest_frame": {"r²SCAN": {"eV": 53.05}, "PBEsol": {"eV": 50.34, "percent_over_r²SCAN": -5.1}, "RPBE": {"eV": 53.65, "percent_over_r²SCAN": 1.1}, "HSE06": {"eV": 51.82, "percent_over_r²SCAN": -2.3}, "with_other_settings": {"r²SCAN on four k-points": {"eV": 53.08, "percent_over_r²SCAN": 0.0}, "r²SCAN at 900 eV, with the PAW files Mg_pv, O_h_GW": {"eV": 53.31, "percent_over_r²SCAN": 0.5}}, "the_methods_agree_on_its_sign": true}, "energy_stored_in_the_relaxed_damage": {"r²SCAN": {"eV": 10.1}, "PBEsol": {"eV": 9.34, "percent_over_r²SCAN": -7.6}, "RPBE": {"eV": 9.88, "percent_over_r²SCAN": -2.2}, "HSE06": {"eV": 9.72, "percent_over_r²SCAN": -3.8}, "with_other_settings": {"r²SCAN on four k-points": {"eV": 10.14, "percent_over_r²SCAN": 0.4}, "r²SCAN at 900 eV, with the PAW files Mg_pv, O_h_GW": {"eV": 10.17, "percent_over_r²SCAN": 0.7}}, "the_methods_agree_on_its_sign": true}, "spin": "In r²SCAN, a start from parallel moments on the atoms around the damage finds no lower state with spin."}, "projectiles_from_r²SCAN's_threshold_for_any_damage": {"about": "The least energy with which each could hand a free atom of this element 77.5 eV, in one head-on collision. These aren't a real ion's thresholds: it loses energy on its way in and pushes on several atoms at once, but in a compound can hand on more by way of another element's atom.", "ions_eV": {"H": 347.0, "He": 121.0, "B": 80.5, "F": 78.1, "Ar": 94.9, "As": 134.0, "Xe": 200.0}, "electron_keV": 405.0}, "structures": {"about": "Lengths are in Å, positions are Cartesian, and atoms are counted from 0.", "primitive_cell": {"symbols": ["Mg", "O"], "cell": [[0.0, 2.0975, 2.0975], [2.0975, 0.0, 2.0975], [2.0975, 2.0975, 0.0]], "positions": [[0.0, 0.0, 0.0], [2.0975, 2.0975, 2.0975]]}, "struck_atom_of_the_primitive_cell": 1, "supercell_in_primitive_vectors": [[5, -2, -3], [3, 3, -2], [4, -2, 2]], "struck_atom_of_the_supercell": {"number": 1, "starts_at": [2.094, 2.099, 2.096]}, "supercell_after_the_kick_of_81.0_eV": {"symbols": ["Mg", "O", "Mg", "O", "Mg", "O", "Mg", "O", "Mg", "O", "Mg", "O", "Mg", "O", "Mg", "O", "Mg", "O", "Mg", "O", "Mg", "O", "Mg", "O", "Mg", "O", "Mg", "O", "Mg", "O", "Mg", "O", "Mg", "O", "Mg", "O", "Mg", "O", "Mg", "O", "Mg", "O", "Mg", "O", "Mg", "O", "Mg", "O", "Mg", "O", "Mg", "O", "Mg", "O", "Mg", "O", "Mg", "O", "Mg", "O", "Mg", "O", "Mg", "O", "Mg", "O", "Mg", "O", "Mg", "O", "Mg", "O", "Mg", "O", "Mg", "O", "Mg", "O", "Mg", "O", "Mg", "O", "Mg", "O", "Mg", "O", "Mg", "O", "Mg", "O", "Mg", "O", "Mg", "O", "Mg", "O", "Mg", "O", "Mg", "O", "Mg", "O", "Mg", "O", "Mg", "O", "Mg", "O", "Mg", "O", "Mg", "O", "Mg", "O", "Mg", "O", "Mg", "O", "Mg", "O", "Mg", "O", "Mg", "O", "Mg", "O", "Mg", "O", "Mg", "O", "Mg", "O", "Mg", "O", "Mg", "O", "Mg", "O", "Mg", "O", "Mg", "O", "Mg", "O", "Mg", "O", "Mg", "O", "Mg", "O", "Mg", "O", "Mg", "O", "Mg", "O", "Mg", "O", "Mg", "O", "Mg", "O", "Mg", "O", "Mg", "O", "Mg", "O", "Mg", "O", "Mg", "O", "Mg", "O", "Mg", "O", "Mg", "O", "Mg", "O", "Mg", "O", "Mg", "O"], "cell": [[-10.4877, 4.1951, 6.2926], [2.0975, 2.0975, 12.5853], [0.0, 12.5853, 4.1951]], "positions": [[0.0, 0.0, 0.01], [3.78, 5.89, -0.4], [0.0, 2.11, 2.09], [2.1, 4.21, 4.19], [-0.01, 6.31, 2.12], [2.1, 8.39, 4.2], [-2.09, 2.1, 4.2], [0.0, 4.2, 6.29], [0.0, 4.2, 4.19], [2.09, 6.29, 6.29], [0.0, 2.1, 6.29], [2.08, 4.19, 8.38], [-4.2, 4.21, 4.2], [-2.1, 6.29, 6.3], [-2.11, 6.29, 4.2], [0.0, 8.39, 6.28], [0.0, 8.4, 4.19], [2.1, 10.48, 6.29], [-2.08, 4.19, 6.29], [-0.01, 6.29, 8.38], [0.0, 6.29, 6.29], [2.07, 8.39, 8.36], [-0.01, 4.2, 8.38], [2.07, 6.28, 10.48], [-6.29, 4.2, 6.31], [-4.19, 6.3, 8.39], [-4.18, 6.29, 6.3], [-2.09, 8.39, 8.39], [-2.09, 8.38, 6.29], [0.01, 10.49, 8.39], [0.02, 10.48, 6.29], [2.1, 12.58, 8.4], [-4.18, 4.19, 8.39], [-2.11, 6.29, 10.49], [-2.1, 6.29, 8.4], [-0.01, 8.39, 10.48], [0.0, 8.39, 8.37], [2.08, 10.49, 10.49], [-2.1, 4.2, 10.49], [-0.01, 6.29, 12.58], [-0.02, 6.29, 10.48], [2.05, 8.39, 12.59], [0.0, 4.19, 12.57], [2.09, 6.31, 14.69], [-8.41, 6.29, 6.26], [-6.29, 8.41, 8.38], [-6.3, 8.25, 6.3], [-4.11, 10.5, 8.47], [-4.04, 10.5, 6.3], [-2.07, 12.6, 8.4], [-2.06, 12.62, 6.3], [0.0, 14.69, 8.39], [-8.38, 4.18, 8.39], [-6.29, 6.29, 10.5], [-6.28, 6.28, 8.41], [-4.2, 8.39, 10.49], [-4.19, 8.41, 8.4], [-2.08, 10.49, 10.51], [-2.07, 10.51, 8.42], [0.0, 12.59, 10.49], [0.01, 12.59, 8.4], [2.09, 14.68, 10.49], [-6.3, 4.2, 10.49], [-4.2, 6.28, 12.58], [-4.19, 6.3, 10.5], [-2.1, 8.38, 12.58], [-2.1, 8.39, 10.48], [0.0, 10.49, 12.59], [0.0, 10.49, 10.49], [2.1, 12.58, 12.59], [-4.2, 4.2, 12.57], [-2.1, 6.3, 14.68], [-2.11, 6.29, 12.58], [-0.01, 8.39, 14.69], [-0.02, 8.39, 12.59], [2.1, 10.49, 14.68], [-2.07, 4.21, 14.68], [0.0, 6.3, 16.78], [0.0, 6.3, 14.69], [2.09, 8.4, 16.78], [-8.41, 8.41, 8.38], [-6.29, 10.49, 10.53], [-6.26, 10.51, 8.54], [-4.18, 12.6, 10.51], [-4.17, 12.6, 8.4], [-2.09, 14.69, 10.5], [-8.4, 6.29, 10.5], [-6.3, 8.38, 12.58], [-6.29, 8.38, 10.49], [-4.19, 10.48, 12.58], [-4.16, 10.49, 10.51], [-2.09, 12.59, 12.59], [-2.09, 12.59, 10.51], [0.0, 14.68, 12.59], [-6.3, 6.29, 12.6], [-4.2, 8.36, 14.66], [-4.2, 8.39, 12.57], [-2.09, 10.48, 14.67], [-2.1, 10.49, 12.59], [0.0, 12.58, 14.68], [0.01, 12.58, 12.58], [2.09, 14.68, 14.68], [-4.2, 6.29, 14.68], [-2.1, 8.39, 16.78], [-2.1, 8.38, 14.67], [0.0, 10.49, 16.78], [0.01, 10.48, 14.68], [2.1, 12.59, 16.78], [-8.36, 12.59, 8.39], [-6.28, 14.71, 10.51], [-6.28, 14.7, 8.43], [-4.18, 16.79, 10.5], [-8.4, 10.5, 10.5], [-6.29, 12.59, 12.59], [-6.28, 12.61, 10.51], [-4.19, 14.69, 12.59], [-4.17, 14.7, 10.49], [-2.1, 16.78, 12.59], [-8.39, 8.39, 12.58], [-6.31, 10.47, 14.66], [-6.29, 10.49, 12.59], [-4.2, 12.58, 14.64], [-4.19, 12.59, 12.59], [-2.1, 14.68, 14.69], [-2.09, 14.69, 12.59], [-0.02, 16.77, 14.68], [-8.39, 6.29, 14.69], [-6.3, 8.37, 16.77], [-6.31, 8.37, 14.69], [-4.2, 10.41, 16.7], [-4.2, 10.45, 14.65], [-2.11, 12.58, 16.79], [-2.08, 12.58, 14.68], [0.01, 14.68, 16.78], [-0.01, 14.68, 14.69], [2.08, 16.76, 16.77], [-6.29, 6.29, 16.79], [-4.19, 8.36, 18.87], [-4.2, 8.37, 16.74], [-2.11, 10.5, 18.88], [-2.11, 10.49, 16.77], [0.05, 12.59, 18.88], [0.01, 12.59, 16.78], [2.11, 14.68, 18.88], [-8.39, 14.68, 10.49], [-6.28, 16.78, 12.6], [-8.39, 12.58, 12.57], [-6.3, 14.68, 14.68], [-6.28, 14.68, 12.58], [-4.2, 16.78, 14.68], [-8.41, 10.48, 14.68], [-6.38, 12.57, 16.7], [-6.33, 12.57, 14.66], [-4.2, 14.67, 16.79], [-4.2, 14.69, 14.67], [-2.1, 16.78, 16.77], [-8.42, 8.38, 16.77], [-6.38, 10.42, 18.87], [-6.31, 10.47, 16.76], [-3.78, 13.0, 19.28], [-4.21, 12.56, 16.63], [-2.01, 14.76, 18.88], [-2.1, 14.68, 16.8], [0.02, 16.8, 18.88], [-8.39, 14.68, 14.67], [-6.3, 16.77, 16.79], [-8.43, 12.57, 16.76], [-6.29, 14.67, 18.88], [-6.31, 14.66, 16.78], [-4.19, 16.82, 18.88], [-8.41, 10.46, 18.87], [-6.28, 12.59, 20.97], [-6.45, 12.56, 18.87], [-4.18, 14.76, 21.06], [-4.19, 14.84, 18.89], [-2.09, 16.8, 20.98], [-8.4, 16.78, 16.78], [-6.3, 18.87, 18.88], [-8.4, 14.69, 18.88], [-6.29, 16.78, 20.97], [-6.3, 16.78, 18.87], [-4.2, 18.88, 20.98], [-8.38, 16.78, 20.98], [-6.29, 18.87, 23.07]]}}, "run_times": ["r²SCAN relaxation of the crystal's own cell in VASP (2 atoms): 26 s on 16 vCPUs (AMD EPYC).", "r²SCAN relaxation in VASP (184 atoms): 734 s on 32 vCPUs (AMD EPYC).", "a leg of a r²SCAN trajectory in VASP, 16 runs (184 atoms): 2,120 to 7,304 s each on 32 vCPUs (AMD EPYC, Intel Xeon).", "r²SCAN relaxation after a trajectory, in VASP, 2 runs (184 atoms): 1,310 to 1,729 s each on 32 vCPUs (AMD EPYC, Intel Xeon).", "single points in VASP (r²SCAN, PBEsol, RPBE), 3 runs (184 atoms): 377 to 402 s each on 32 vCPUs (AMD EPYC, Intel Xeon).", "single point in VASP (r²SCAN), 7 runs (184 atoms): 275 to 917 s each on 32 vCPUs (AMD EPYC, Intel Xeon).", "single points in VASP (r²SCAN, HSE06), 3 runs (184 atoms): 1,443 to 2,213 s each on 32 vCPUs (AMD EPYC, Intel Xeon).", "r²SCAN single point in VASP, with Bader's charges by critic2 (184 atoms): 330 s on 32 vCPUs (AMD EPYC)."]}